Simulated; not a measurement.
{"material": "amorphous Zr₀.₇Mg₀.₃O₁.₇ on monolayer WS₂", "family": "amorphous insulators on monolayer channels", "design": {"channel": "WS2", "host": "Zr", "guest": "Mg", "share": 0.3, "nitrogen": 0}, "what": "one periodic stack of amorphous Zr₀.₇Mg₀.₃O₁.₇ and monolayer WS₂, with two interfaces", "formula": "Mg13W12Zr30H8O77S24", "method": "A stack is periodic, with one perfect trigonal prismatic sheet of 12 formula units between the two faces of a film of the insulator. The film was melted and quenched alone by the learned potential PET-MAD, with every mass set to 25 u, and four hydrogens on each face, which extra anions balance (two H₂O in an oxide). Restraints kept it within 21 Å, the anions apart, and each hydrogen on an anion near its face. That potential, with D3's dispersion, laid the sheet on the film and set the stack's height. Then r²SCAN+rVV10 relaxed its atoms for up to about eight steps at Γ, and r²SCAN at one other k-point lined up the sheet and the film's middle by the potentials at their atoms. The insulator's edges are medians over 6 cells of the glass alone, which PET-MAD quenched and r²SCAN relaxed. They are from PBE0 with 1/ε∞ of exact exchange, in one snapshot of PET-MAD's zero-point and 300 K vibrations. The sheet is cut from the 2H crystal, as r²SCAN+rVV10 relaxes that. Its edges are the free sheet's in HSE06, each moved as spin–orbit coupling moves r²SCAN's. The code is our DFT code, but for the crystal, the spin–orbit shifts and the glass's ε∞, which are VASP's.", "check_against_measurements": {"summary": "This method failed its check, against 20 barriers for holes by photoemission on MoS₂ and WS₂ of one or more layers. A change of insulator was 1.31 eV off (root mean square), where 0.5 was allowed and predicting no change gives 1.28. The values were 1.0 eV off, and the worst, one each of TiO₂ and ZnO, 2.5 eV. Three changes of channel on silica were 0.95 eV off, against 0.57. Six conduction edges by internal photoemission were from 0.4 eV too low to 1.4 eV too high. These figures are from before hydrogen was tethered to the anions in the melt. The channel's gap, which the barrier for electrons subtracts, is unchecked, as are the density, the permittivity and the bonds.", "properties": {}}, "caveats": ["The barriers rest on the dipoles of the film's faces, which the potential and the assumed amount of hydrogen set, and the standard errors leave that out. The potential feels no long-range field, and nothing keeps a film unpolarised. So a stack's barriers are for the film's middle, between faces whose own can differ by 2 eV. An insulator that is grown on a sheet may meet it quite differently, and its screening of the sheet's gap isn't included.", "A stack has a gap if r²SCAN gives it over 0.3 eV at its one k-point. The others are averaged in, and the mean is unsound if they are the majority.", "By our own rule, a cell is partly crystallised if its cations' strongest Bragg peak is over half a perfect crystal's. Glassy ones have 0.15 to 0.4 of it, and some lie between.", "The hybrid's gaps of these glasses can miss those of real films by about 2 eV either way. Silica's is 9.9 eV against a measured 8.9 (Afanas'ev and Stesmans, 2000).", "The quick quench leaves defects in some films, such as molecules of water, or silicon with under four anions."], "against_photoemission": "This very pair wasn't compared. In the check's ZrO₂ on monolayer WS₂, the barrier for holes is 0.57 eV below one group's measured value. This design may miss by another amount.", "this_stack": {"electron_barrier_ev": 2.033, "hole_barrier_ev": 1.593, "r2scan_gap_at_one_k_point_ev": 2.422}, "mean_of_all_stacks": {"electron_barrier_ev": 2.061, "hole_barrier_ev": 1.567, "percent_with_a_gap": 100.0}, "partly_crystallised": false, "strongest_bragg_peak_of_the_cations": 0.425, "closest_pair_across_without_hydrogen": {"atoms": "S–O", "angstrom": 2.87}, "hydrogens_on_no_anion": 0, "oxygens_with_two_or_more_hydrogens": 0, "quench_ps": 13.8, "structure_from_learned_potential": {"lattice_angstrom": [[10.97, 0.0, 0.0], [-5.485, 9.5, 0.0], [0.0, 0.0, 22.575]], "sites_fractional": [["W", 0.1615, 0.6533, 0.067], ["S", 0.8295, 0.3195, 0.999], ["S", 0.8272, 0.3186, 0.1369], ["W", 0.3283, 0.9859, 0.0666], ["S", 0.9942, 0.6523, 0.998], ["S", 0.9953, 0.6532, 0.1368], ["W", 0.1619, 0.1532, 0.0678], ["S", 0.8268, 0.8171, 0.9991], ["S", 0.8283, 0.8193, 0.1368], ["W", 0.3293, 0.4858, 0.0677], ["S", 0.9963, 0.1558, 0.9996], ["S", 0.9946, 0.1518, 0.1368], ["W", 0.4932, 0.8172, 0.066], ["S", 0.1613, 0.485, 0.9988], ["S", 0.163, 0.4875, 0.1365], ["W", 0.4949, 0.3191, 0.0674], ["S", 0.1599, 0.9859, 0.9982], ["S", 0.1619, 0.9862, 0.1366], ["W", 0.6603, 0.6512, 0.0679], ["S", 0.3277, 0.3188, 0.9983], ["S", 0.3284, 0.3189, 0.1373], ["W", 0.8297, 0.9859, 0.0671], ["S", 0.4948, 0.6512, 0.9976], ["S", 0.4945, 0.6534, 0.1369], ["W", 0.6608, 0.1525, 0.067], ["S", 0.3277, 0.819, 0.9968], ["S", 0.3288, 0.8201, 0.1353], ["W", 0.8285, 0.4865, 0.0677], ["S", 0.4954, 0.153, 0.9977], ["S", 0.4945, 0.152, 0.1363], ["W", 0.9946, 0.8186, 0.0676], ["S", 0.6621, 0.486, 0.998], ["S", 0.6617, 0.4853, 0.1369], ["W", 0.9955, 0.3196, 0.0685], ["S", 0.6634, 0.9869, 0.9982], ["S", 0.6602, 0.9826, 0.134], ["O", 0.4385, 0.4987, 0.6205], ["O", 0.8178, 0.4696, 0.7536], ["O", 0.9991, 0.9505, 0.3338], ["Zr", 0.3026, 0.1345, 0.5776], ["O", 0.048, 0.3988, 0.784], ["Zr", 0.0743, 0.8183, 0.5286], ["O", 0.9845, 0.7454, 0.8464], ["Mg", 0.7947, 0.8866, 0.3332], ["Zr", 0.003, 0.7943, 0.3847], ["O", 0.5966, 0.9021, 0.8717], ["O", 0.5302, 0.6784, 0.4206], ["Zr", 0.7894, 0.8994, 0.5643], ["O", 0.9288, 0.1536, 0.4792], ["O", 0.308, 0.3392, 0.7783], ["O", 0.7242, 0.4607, 0.4517], ["Zr", 0.6292, 0.2807, 0.6568], ["Zr", 0.0871, 0.8913, 0.7832], ["Mg", 0.0258, 0.0854, 0.6388], ["Zr", 0.5917, 0.2884, 0.5008], ["Mg", 0.4708, 0.5531, 0.7996], ["O", 0.882, 0.8872, 0.6482], ["O", 0.3996, 0.8026, 0.7212], ["Zr", 0.7473, 0.811, 0.7187], ["Zr", 0.5373, 0.5924, 0.3199], ["O", 0.4801, 0.9008, 0.4422], ["Zr", 0.1357, 0.1553, 0.3184], ["O", 0.3496, 0.8041, 0.2764], ["O", 0.96, 0.3268, 0.3713], ["Mg", 0.1026, 0.3677, 0.4279], ["O", 0.576, 0.1659, 0.7934], ["O", 0.6379, 0.8464, 0.6396], ["O", 0.5533, 0.6359, 0.7193], ["O", 0.2195, 0.587, 0.3965], ["O", 0.921, 0.7163, 0.466], ["O", 0.2311, 0.9368, 0.5983], ["O", 0.3081, 0.9139, 0.8308], ["O", 0.7318, 0.3268, 0.3357], ["O", 0.3137, 0.762, 0.6199], ["O", 0.5687, 0.4597, 0.2747], ["O", 0.007, 0.197, 0.2716], ["O", 0.0339, 0.5107, 0.6721], ["O", 0.8724, 0.1603, 0.8248], ["Mg", 0.9837, 0.3134, 0.6676], ["O", 0.3237, 0.1934, 0.2978], ["Zr", 0.4392, 0.6799, 0.6519], ["O", 0.0499, 0.2013, 0.7088], ["O", 0.1489, 0.9566, 0.4449], ["O", 0.4783, 0.2922, 0.7057], ["O", 0.7846, 0.8832, 0.4656], ["Zr", 0.3674, 0.6729, 0.4604], ["O", 0.7347, 0.2987, 0.5715], ["O", 0.1223, 0.7418, 0.7306], ["O", 0.0958, 0.3961, 0.5802], ["O", 0.4241, 0.0741, 0.5139], ["O", 0.1622, 0.2282, 0.3995], ["O", 0.269, 0.514, 0.6944], ["O", 0.7287, 0.4952, 0.6441], ["Zr", 0.4688, 0.8675, 0.8042], ["Mg", 0.3446, 0.3734, 0.691], ["O", 0.678, 0.1078, 0.2528], ["Zr", 0.8, 0.5987, 0.8161], ["Mg", 0.1374, 0.5983, 0.5888], ["O", 0.709, 0.7303, 0.8178], ["O", 0.9902, 0.4396, 0.4798], ["Zr", 0.8652, 0.4298, 0.4082], ["O", 0.3545, 0.6534, 0.8142], ["O", 0.7718, 0.7066, 0.3691], ["O", 0.4517, 0.2134, 0.4231], ["Zr", 0.2846, 0.4113, 0.5574], ["O", 0.0249, 0.4718, 0.2646], ["Zr", 0.5242, 0.2924, 0.3321], ["Mg", 0.558, 0.9419, 0.3043], ["Zr", 0.6858, 0.6374, 0.4555], ["Zr", 0.4336, 0.9155, 0.5576], ["O", 0.1905, 0.0932, 0.8233], ["Zr", 0.7125, 0.0174, 0.4443], ["Zr", 0.3917, 0.1865, 0.7816], ["O", 0.2779, 0.4538, 0.4714], ["O", 0.9461, 0.0023, 0.8976], ["Zr", 0.8646, 0.2501, 0.2962], ["Zr", 0.1783, 0.641, 0.3217], ["O", 0.0201, 0.9754, 0.5494], ["Mg", 0.0692, 0.085, 0.4706], ["O", 0.2269, 0.2359, 0.6251], ["Zr", 0.9255, 0.6116, 0.6765], ["O", 0.6771, 0.9393, 0.7559], ["O", 0.9442, 0.9714, 0.7753], ["O", 0.7771, 0.2357, 0.6991], ["O", 0.8764, 0.1307, 0.6084], ["O", 0.3205, 0.5388, 0.2964], ["O", 0.6166, 0.7925, 0.2932], ["Zr", 0.8903, 0.2725, 0.5357], ["Mg", 0.363, 0.3378, 0.4403], ["O", 0.2529, 0.2247, 0.5119], ["O", 0.2424, 0.7804, 0.5051], ["Mg", 0.6885, 0.0392, 0.6665], ["Zr", 0.7926, 0.2826, 0.7916], ["Zr", 0.1839, 0.5869, 0.7507], ["Zr", 0.7842, 0.9436, 0.8428], ["O", 0.8108, 0.4237, 0.8623], ["O", 0.9794, 0.6032, 0.357], ["O", 0.5031, 0.2877, 0.5867], ["O", 0.5664, 0.4458, 0.8342], ["O", 0.5168, 0.0515, 0.6357], ["O", 0.7518, 0.0401, 0.3566], ["O", 0.4747, 0.0606, 0.343], ["Zr", 0.3596, 0.9928, 0.415], ["Mg", 0.6069, 0.5155, 0.5862], ["O", 0.7156, 0.6976, 0.5477], ["Zr", 0.0797, 0.2048, 0.7915], ["O", 0.0008, 0.6676, 0.5904], ["O", 0.3903, 0.6483, 0.5492], ["O", 0.203, 0.8315, 0.3601], ["O", 0.2712, 0.024, 0.7286], ["O", 0.7239, 0.2144, 0.4622], ["O", 0.5099, 0.4475, 0.3828], ["O", 0.5233, 0.4505, 0.5043], ["O", 0.8792, 0.7244, 0.7384], ["Mg", 0.3016, 0.8933, 0.6785], ["O", 0.6394, 0.9631, 0.537], ["H", 0.6765, 0.0885, 0.2111], ["H", 0.0626, 0.4679, 0.2263], ["H", 0.3279, 0.8797, 0.2779], ["H", 0.3083, 0.515, 0.2548], ["H", 0.5572, 0.4227, 0.8758], ["H", 0.0211, 0.9817, 0.9018], ["H", 0.8282, 0.4123, 0.9033], ["H", 0.2918, 0.9063, 0.8731]]}, "structure_after_r2scan": {"lattice_angstrom": [[10.97, 0.0, 0.0], [-5.485, 9.5, 0.0], [0.0, 0.0, 22.575]], "sites_fractional": [["W", 0.2197, 0.6502, 0.0673], ["S", 0.8871, 0.317, 0.9981], ["S", 0.8847, 0.3155, 0.137], ["W", 0.3862, 0.9826, 0.0664], ["S", 0.0529, 0.6499, 0.9978], ["S", 0.0532, 0.6502, 0.1372], ["W", 0.2201, 0.1502, 0.0675], ["S", 0.8856, 0.8157, 0.9985], ["S", 0.8866, 0.8162, 0.1376], ["W", 0.3865, 0.4829, 0.0675], ["S", 0.0543, 0.1518, 0.9988], ["S", 0.0542, 0.1495, 0.1376], ["W", 0.5525, 0.8157, 0.0665], ["S", 0.219, 0.4825, 0.9983], ["S", 0.2202, 0.4839, 0.1374], ["W", 0.553, 0.3165, 0.067], ["S", 0.2183, 0.9827, 0.9975], ["S", 0.2203, 0.9827, 0.1367], ["W", 0.7193, 0.6496, 0.068], ["S", 0.3862, 0.3166, 0.9976], ["S", 0.387, 0.3165, 0.1371], ["W", 0.8881, 0.9835, 0.0676], ["S", 0.553, 0.6488, 0.9976], ["S", 0.5523, 0.6502, 0.1371], ["W", 0.7192, 0.1495, 0.0668], ["S", 0.3856, 0.8154, 0.9969], ["S", 0.3873, 0.8173, 0.1361], ["W", 0.8863, 0.4836, 0.0677], ["S", 0.5531, 0.1499, 0.9969], ["S", 0.5513, 0.1492, 0.1359], ["W", 0.0525, 0.8158, 0.0675], ["S", 0.7201, 0.4844, 0.998], ["S", 0.719, 0.4824, 0.1373], ["W", 0.0531, 0.3163, 0.0683], ["S", 0.722, 0.9832, 0.9979], ["S", 0.7194, 0.9815, 0.1357], ["O", 0.4033, 0.5044, 0.617], ["O", 0.7292, 0.4229, 0.7499], ["O", 0.9883, 0.965, 0.334], ["Zr", 0.3263, 0.1406, 0.6055], ["O", 0.0031, 0.4265, 0.772], ["Zr", 0.0708, 0.8436, 0.5206], ["O", 0.9495, 0.7129, 0.8425], ["Mg", 0.7841, 0.8993, 0.3358], ["Zr", 0.9935, 0.8023, 0.3795], ["O", 0.5768, 0.9139, 0.8726], ["O", 0.5141, 0.6741, 0.4158], ["Zr", 0.7741, 0.9009, 0.5604], ["O", 0.9299, 0.169, 0.4809], ["O", 0.2783, 0.3039, 0.7778], ["O", 0.7122, 0.4654, 0.4523], ["Zr", 0.6489, 0.3283, 0.6625], ["Zr", 0.05, 0.8576, 0.7794], ["Mg", 0.0017, 0.0766, 0.6508], ["Zr", 0.5768, 0.2924, 0.5025], ["Mg", 0.4727, 0.5857, 0.8075], ["O", 0.8674, 0.866, 0.6485], ["O", 0.3721, 0.8004, 0.7198], ["Zr", 0.7203, 0.7995, 0.7166], ["Zr", 0.5366, 0.6031, 0.321], ["O", 0.481, 0.912, 0.4425], ["Zr", 0.1302, 0.1712, 0.3242], ["O", 0.3388, 0.8104, 0.2771], ["O", 0.9518, 0.3371, 0.3806], ["Mg", 0.093, 0.3771, 0.4385], ["O", 0.5071, 0.1067, 0.7935], ["O", 0.6187, 0.8469, 0.6434], ["O", 0.5193, 0.6194, 0.7194], ["O", 0.2076, 0.588, 0.4008], ["O", 0.912, 0.721, 0.4586], ["O", 0.2094, 0.9341, 0.5922], ["O", 0.2456, 0.8522, 0.8191], ["O", 0.728, 0.3383, 0.3412], ["O", 0.2635, 0.728, 0.6132], ["O", 0.563, 0.4656, 0.2755], ["O", 0.0061, 0.2176, 0.2773], ["O", 0.9534, 0.4926, 0.6537], ["O", 0.8636, 0.1574, 0.8244], ["Mg", 0.0192, 0.3627, 0.679], ["O", 0.3141, 0.2017, 0.3023], ["Zr", 0.4111, 0.6871, 0.6487], ["O", 0.0227, 0.2026, 0.7168], ["O", 0.1375, 0.9694, 0.4393], ["O", 0.4468, 0.2683, 0.6949], ["O", 0.7552, 0.8892, 0.4645], ["Zr", 0.3681, 0.6832, 0.4608], ["O", 0.718, 0.2891, 0.5808], ["O", 0.0927, 0.7329, 0.7199], ["O", 0.0732, 0.3794, 0.5884], ["O", 0.42, 0.0833, 0.5147], ["O", 0.1624, 0.2477, 0.4063], ["O", 0.2326, 0.5155, 0.6992], ["O", 0.7081, 0.5297, 0.6441], ["Zr", 0.4686, 0.9037, 0.8001], ["Mg", 0.344, 0.3953, 0.6982], ["O", 0.6787, 0.1166, 0.2518], ["Zr", 0.7588, 0.5727, 0.8126], ["Mg", 0.0774, 0.5696, 0.5728], ["O", 0.6861, 0.7268, 0.8182], ["O", 0.982, 0.4535, 0.4944], ["Zr", 0.868, 0.4492, 0.4169], ["O", 0.3429, 0.6603, 0.8176], ["O", 0.7589, 0.7138, 0.3658], ["O", 0.4405, 0.2191, 0.424], ["Zr", 0.2446, 0.3691, 0.5655], ["O", 0.024, 0.475, 0.2682], ["Zr", 0.5187, 0.3001, 0.3345], ["Mg", 0.5472, 0.9502, 0.3029], ["Zr", 0.6752, 0.6383, 0.4537], ["Zr", 0.4123, 0.9107, 0.5528], ["O", 0.1649, 0.0543, 0.8212], ["Zr", 0.703, 0.0365, 0.4454], ["Zr", 0.3525, 0.1559, 0.772], ["O", 0.2661, 0.4671, 0.4875], ["O", 0.9383, 0.0052, 0.8898], ["Zr", 0.853, 0.2573, 0.3053], ["Zr", 0.1723, 0.6452, 0.3249], ["O", 0.983, 0.9657, 0.5415], ["Mg", 0.0692, 0.0993, 0.4728], ["O", 0.2085, 0.2227, 0.6361], ["Zr", 0.9158, 0.6476, 0.6586], ["O", 0.6525, 0.9239, 0.7615], ["O", 0.9192, 0.9545, 0.7707], ["O", 0.7378, 0.2132, 0.7008], ["O", 0.8639, 0.1135, 0.6092], ["O", 0.3166, 0.5498, 0.2985], ["O", 0.6084, 0.804, 0.2937], ["Zr", 0.8679, 0.257, 0.5444], ["Mg", 0.3566, 0.3465, 0.4448], ["O", 0.2506, 0.2113, 0.5235], ["O", 0.2394, 0.801, 0.4935], ["Mg", 0.6663, 0.0545, 0.6423], ["Zr", 0.7997, 0.2876, 0.7843], ["Zr", 0.1878, 0.618, 0.761], ["Zr", 0.7561, 0.936, 0.8426], ["O", 0.7752, 0.4002, 0.8576], ["O", 0.9723, 0.6087, 0.3564], ["O", 0.5099, 0.3134, 0.5872], ["O", 0.5421, 0.4599, 0.8412], ["O", 0.4651, 0.0313, 0.6315], ["O", 0.7486, 0.0568, 0.3576], ["O", 0.4704, 0.068, 0.345], ["Zr", 0.3499, 0.9986, 0.4167], ["Mg", 0.5789, 0.5254, 0.583], ["O", 0.7024, 0.6987, 0.5433], ["Zr", 0.0569, 0.1664, 0.7959], ["O", 0.9773, 0.6788, 0.5737], ["O", 0.444, 0.7353, 0.545], ["O", 0.1955, 0.8375, 0.3607], ["O", 0.2271, 0.0085, 0.7152], ["O", 0.7234, 0.2341, 0.4661], ["O", 0.5028, 0.4531, 0.3835], ["O", 0.5125, 0.4562, 0.5019], ["O", 0.8439, 0.7019, 0.7382], ["Mg", 0.2696, 0.8745, 0.6708], ["O", 0.6531, 0.012, 0.5419], ["H", 0.7011, 0.089, 0.2147], ["H", 0.075, 0.4415, 0.2446], ["H", 0.3159, 0.885, 0.2803], ["H", 0.315, 0.5446, 0.2556], ["H", 0.5086, 0.3993, 0.8753], ["H", 0.0003, 0.9672, 0.8932], ["H", 0.815, 0.4048, 0.8962], ["H", 0.2259, 0.8406, 0.8612]]}, "definitions": "The barrier for holes is the channel's valence edge less the insulator's, and that for electrons is the insulator's conduction edge less the channel's. By our own rule, the glass's valence edge passes over one filled level for every 20 anions, which in oxides usually puts it 0.2 to 0.7 eV under the highest, and with nitrogen can put it further. Its conduction edge passes over up to as many empty levels that are spread over fewer than ten atoms.", "run_times": ["r²SCAN and HSE06 on the channel in our DFT code, 2 runs (3 to 12 atoms): 22 to 28 s each on 16 vCPUs (AMD EPYC, Intel Xeon).", "melt, quench and vibrations of the glass with PET-MAD, 6 runs (108 atoms): 1,157 to 1,258 s each on 4 vCPUs (Intel Xeon).", "r²SCAN relaxation of the glass in our DFT code, 6 runs (108 atoms): 94 to 515 s each on 16 vCPUs (AMD EPYC, Intel Xeon).", "levels of the glass in our DFT code, once with HSE06 and twice with dielectric-dependent PBE0, 6 runs (108 atoms): 250 to 481 s each on 16 vCPUs (AMD EPYC).", "melt and quench of the film with PET-MAD, 16 runs (128 atoms): 1,158 to 2,817 s each on 4 vCPUs (AMD EPYC, Intel Xeon).", "relaxation of the sheet on the film with PET-MAD and D3, 16 runs (164 atoms): 491 to 962 s each on 4 vCPUs (AMD EPYC).", "r²SCAN+rVV10 relaxation of the stack in our DFT code, 16 runs (164 atoms): 63 to 122 s each on 16 vCPUs (AMD EPYC)."]}